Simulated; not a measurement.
{"material": "amorphous Al₀.₈Ga₀.₂O₁.₂₉N₀.₁₄ on GaN", "family": "amorphous insulators on GaN and silicon carbide", "design": {"channel": "GaN", "host": "Al", "guest": "Ga", "share": 0.2, "nitrogen": 0.1}, "what": "one periodic stack of amorphous Al₀.₈Ga₀.₂O₁.₂₉N₀.₁₄ and GaN(0001), with two interfaces", "formula": "Al44Ga131H18N129O78", "method": "Quenched from the melt with the learned potential PET-MAD, and partly relaxed in r²SCAN with the channel's inner planes held. The barriers use this stack's line-up, HSE06 edges for the channel, and dielectric-dependent PBE0 edges for the vibrating glass. The channel is two mirrored halves, whose backs are capped with hydrogen and face each other across a gap.", "check_against_measurements": {"summary": "Barriers for holes were compared with 18 photoemission values from three groups, mostly of simple oxides on GaN. A change of insulator within one group's values was 0.63 eV off, against 1.03 eV for predicting no change, but among the metal oxides alone it was hardly better than predicting no change. Barriers for electrons failed the same check (1.6 eV off, no better than no change), and oxynitrides, the interface's own dipole and the other properties are unchecked.", "properties": {"barrier for holes": {"bar": "missed, with an error in a change of 0.63 eV, where 0.5 was allowed and predicting no change gives 1.03", "least_change_taken_as_resolved": "0.65 eV"}}, "failed": {"barrier for electrons": "an error in a change of 1.63 eV, against a bar of 0.50 and 1.60 for predicting no change"}}, "known_limit": "Against 12 measured cases on GaN and SiC, ten of this method's conduction edges were within about 0.8 eV, as often high as low. MgO's was about 3 eV too low, and that of an oxide of Al and Ti 1.5 eV too high. So a change in the barrier for electrons between insulators was no better than predicting none.", "caveats": ["By our own rule, a cell is partly crystallised if its cations' strongest Bragg peak is over half a perfect crystal's. Glassy ones have 0.15 to 0.4 of it, and some lie between.", "The hybrid's gaps of these glasses can miss those of real films by about 2 eV either way. Silica's is 9.9 eV against a measured 8.9 (Afanas'ev and Stesmans, 2000), and MgO's barriers on GaN are 2.3 eV for holes and 0.1 for electrons, against a measured 1.2 and 2.8 (Supardan and colleagues, 2019)."], "against_photoemission": "This very pair wasn't compared. In the check's Al₂O₃ on GaN, the insulator's conduction edge over the channel's valence edge is 0.13 eV above the median of 3 series of measurements (whose values span 0.8 eV), and the barrier for holes is within 0.1 eV of the median of 2 series of measurements (whose values span 0.8 eV). Nitrogen moves the valence edge, and this design may miss by another amount.", "quench_ps": 13.8, "partly_crystallised": false, "strongest_bragg_peak_of_the_cations": 0.206, "barriers_ev": {"electrons": 1.536, "holes": 1.429}, "r2scan_gap_at_one_k_point_ev": 1.444, "largest_force_left_ev_angstrom": 0.119, "structure_from_learned_potential": {"lattice_angstrom": [[9.567, 5.524, 0.0], [-9.567, 5.524, 0.0], [0.0, 0.0, 45.975]], "sites_fractional": [["Ga", 0.9979, 0.494, 0.6119], ["Ga", 0.1645, 0.8245, 0.6094], ["Ga", 0.9928, 0.9893, 0.6119], ["Ga", 0.1695, 0.3265, 0.6103], ["Ga", 0.331, 0.6599, 0.6061], ["Ga", 0.3278, 0.1522, 0.6115], ["Ga", 0.4999, 0.4916, 0.6103], ["Ga", 0.6608, 0.8281, 0.6095], ["Ga", 0.497, 0.9937, 0.6089], ["Ga", 0.6636, 0.3214, 0.6091], ["Ga", 0.835, 0.6618, 0.6114], ["Ga", 0.8315, 0.1579, 0.6114], ["N", 0.1612, 0.6566, 0.5952], ["N", 0.3312, 0.9923, 0.5954], ["N", 0.1626, 0.1564, 0.5971], ["N", 0.3347, 0.4919, 0.5955], ["N", 0.4962, 0.8289, 0.5947], ["N", 0.4954, 0.3224, 0.5972], ["N", 0.6656, 0.6609, 0.5973], ["N", 0.8309, 0.9936, 0.5962], ["N", 0.667, 0.1585, 0.5959], ["N", 0.83, 0.4918, 0.5972], ["N", 0.9992, 0.8282, 0.5963], ["N", 0.9998, 0.3266, 0.5983], ["Ga", 0.1652, 0.6654, 0.5533], ["Ga", 0.333, 0.9993, 0.5535], ["Ga", 0.1659, 0.1647, 0.5544], ["Ga", 0.3336, 0.4982, 0.5533], ["Ga", 0.5001, 0.8336, 0.5529], ["Ga", 0.4989, 0.3315, 0.5541], ["Ga", 0.6669, 0.666, 0.5543], ["Ga", 0.8337, 0.9997, 0.554], ["Ga", 0.6672, 0.1655, 0.5535], ["Ga", 0.8335, 0.4995, 0.5543], ["Ga", 1.0, 0.8333, 0.5541], ["Ga", 0.0, 0.3327, 0.5547], ["N", 0.0, 0.5, 0.5399], ["N", 0.1667, 0.8333, 0.5399], ["N", 0.0, 0.0, 0.5399], ["N", 0.1667, 0.3333, 0.5399], ["N", 0.3333, 0.6667, 0.5399], ["N", 0.3333, 0.1667, 0.5399], ["N", 0.5, 0.5, 0.5399], ["N", 0.6667, 0.8333, 0.5399], ["N", 0.5, 0.0, 0.5399], ["N", 0.6667, 0.3333, 0.5399], ["N", 0.8333, 0.6667, 0.5399], ["N", 0.8333, 0.1667, 0.5399], ["Ga", 0.0, 0.5, 0.4973], ["Ga", 0.1667, 0.8333, 0.4973], ["Ga", 0.0, 0.0, 0.4973], ["Ga", 0.1667, 0.3333, 0.4973], ["Ga", 0.3333, 0.6667, 0.4973], ["Ga", 0.3333, 0.1667, 0.4973], ["Ga", 0.5, 0.5, 0.4973], ["Ga", 0.6667, 0.8333, 0.4973], ["Ga", 0.5, 0.0, 0.4973], ["Ga", 0.6667, 0.3333, 0.4973], ["Ga", 0.8333, 0.6667, 0.4973], ["Ga", 0.8333, 0.1667, 0.4973], ["N", 0.1667, 0.6667, 0.4834], ["N", 0.3333, 1.0, 0.4834], ["N", 0.1667, 0.1667, 0.4834], ["N", 0.3333, 0.5, 0.4834], ["N", 0.5, 0.8333, 0.4834], ["N", 0.5, 0.3333, 0.4834], ["N", 0.6667, 0.6667, 0.4834], ["N", 0.8333, 1.0, 0.4834], ["N", 0.6667, 0.1667, 0.4834], ["N", 0.8333, 0.5, 0.4834], ["N", 0.0, 0.8333, 0.4834], ["N", 1.0, 0.3333, 0.4834], ["Ga", 0.1667, 0.6667, 0.4408], ["Ga", 0.3333, 1.0, 0.4408], ["Ga", 0.1667, 0.1667, 0.4408], ["Ga", 0.3333, 0.5, 0.4408], ["Ga", 0.5, 0.8333, 0.4408], ["Ga", 0.5, 0.3333, 0.4408], ["Ga", 0.6667, 0.6667, 0.4408], ["Ga", 0.8333, 1.0, 0.4408], ["Ga", 0.6667, 0.1667, 0.4408], ["Ga", 0.8333, 0.5, 0.4408], ["Ga", 0.0, 0.8333, 0.4408], ["Ga", 1.0, 0.3333, 0.4408], ["N", 0.0, 0.5, 0.4269], ["N", 0.1667, 0.8333, 0.4269], ["N", 0.0, 0.0, 0.4269], ["N", 0.1667, 0.3333, 0.4269], ["N", 0.3333, 0.6667, 0.4269], ["N", 0.3333, 0.1667, 0.4269], ["N", 0.5, 0.5, 0.4269], ["N", 0.6667, 0.8333, 0.4269], ["N", 0.5, 0.0, 0.4269], ["N", 0.6667, 0.3333, 0.4269], ["N", 0.8333, 0.6667, 0.4269], ["N", 0.8333, 0.1667, 0.4269], ["Ga", 0.0, 0.5, 0.3843], ["Ga", 0.1667, 0.8333, 0.3843], ["Ga", 0.0, 0.0, 0.3843], ["Ga", 0.1667, 0.3333, 0.3843], ["Ga", 0.3333, 0.6667, 0.3843], ["Ga", 0.3333, 0.1667, 0.3843], ["Ga", 0.5, 0.5, 0.3843], ["Ga", 0.6667, 0.8333, 0.3843], ["Ga", 0.5, 0.0, 0.3843], ["Ga", 0.6667, 0.3333, 0.3843], ["Ga", 0.8333, 0.6667, 0.3843], ["Ga", 0.8333, 0.1667, 0.3843], ["N", 0.1667, 0.6667, 0.3704], ["N", 0.3333, 1.0, 0.3704], ["N", 0.1667, 0.1667, 0.3704], ["N", 0.3333, 0.5, 0.3704], ["N", 0.5, 0.8333, 0.3704], ["N", 0.5, 0.3333, 0.3704], ["N", 0.6667, 0.6667, 0.3704], ["N", 0.8333, 1.0, 0.3704], ["N", 0.6667, 0.1667, 0.3704], ["N", 0.8333, 0.5, 0.3704], ["N", 0.0, 0.8333, 0.3704], ["N", 1.0, 0.3333, 0.3704], ["H", 0.3333, 1.0, 0.3482], ["H", 0.1667, 0.1667, 0.3482], ["H", 0.3333, 0.5, 0.3482], ["H", 0.5, 0.8333, 0.3482], ["H", 0.6667, 0.6667, 0.3482], ["H", 0.6667, 0.1667, 0.3482], ["H", 0.8333, 0.5, 0.3482], ["H", 0.0, 0.8333, 0.3482], ["H", 1.0, 0.3333, 0.3482], ["Ga", 0.0008, 0.4978, 0.998], ["Ga", 0.1509, 0.818, 0.0008], ["Ga", 0.0002, 0.9997, 0.0024], ["Ga", 0.1763, 0.3419, 0.9999], ["Ga", 0.3473, 0.666, 0.9961], ["Ga", 0.3306, 0.164, 0.0024], ["Ga", 0.5099, 0.5004, 0.0032], ["Ga", 0.6771, 0.8427, 0.9978], ["Ga", 0.4994, 0.9961, 0.0011], ["Ga", 0.6596, 0.3254, 0.001], ["Ga", 0.8511, 0.6719, 1.0], ["Ga", 0.8449, 0.1729, 0.9993], ["N", 0.1731, 0.6628, 0.0113], ["N", 0.3275, 0.9911, 0.0133], ["N", 0.1669, 0.1706, 0.0137], ["N", 0.3423, 0.5031, 0.0147], ["N", 0.5068, 0.8342, 0.0133], ["N", 0.4976, 0.3277, 0.0164], ["N", 0.6807, 0.6747, 0.0117], ["N", 0.8373, 0.005, 0.0146], ["N", 0.6711, 0.1636, 0.0129], ["N", 0.8308, 0.4937, 0.0129], ["N", 0.0038, 0.8389, 0.017], ["N", 0.0078, 0.3387, 0.0141], ["Ga", 0.1683, 0.6656, 0.0554], ["Ga", 0.3323, 0.9983, 0.0565], ["Ga", 0.1666, 0.1679, 0.0567], ["Ga", 0.3338, 0.5008, 0.0566], ["Ga", 0.5007, 0.8325, 0.0558], ["Ga", 0.4998, 0.3326, 0.0578], ["Ga", 0.6697, 0.6694, 0.0558], ["Ga", 0.8331, 0.0005, 0.0566], ["Ga", 0.6678, 0.1662, 0.0561], ["Ga", 0.8332, 0.4989, 0.056], ["Ga", 0.0007, 0.8341, 0.0582], ["Ga", 0.0011, 0.3342, 0.0563], ["N", 0.0, 0.5, 0.0704], ["N", 0.1667, 0.8333, 0.0704], ["N", 0.0, 0.0, 0.0704], ["N", 0.1667, 0.3333, 0.0704], ["N", 0.3333, 0.6667, 0.0704], ["N", 0.3333, 0.1667, 0.0704], ["N", 0.5, 0.5, 0.0704], ["N", 0.6667, 0.8333, 0.0704], ["N", 0.5, 0.0, 0.0704], ["N", 0.6667, 0.3333, 0.0704], ["N", 0.8333, 0.6667, 0.0704], ["N", 0.8333, 0.1667, 0.0704], ["Ga", 0.0, 0.5, 0.113], ["Ga", 0.1667, 0.8333, 0.113], ["Ga", 0.0, 0.0, 0.113], ["Ga", 0.1667, 0.3333, 0.113], ["Ga", 0.3333, 0.6667, 0.113], ["Ga", 0.3333, 0.1667, 0.113], ["Ga", 0.5, 0.5, 0.113], ["Ga", 0.6667, 0.8333, 0.113], ["Ga", 0.5, 0.0, 0.113], ["Ga", 0.6667, 0.3333, 0.113], ["Ga", 0.8333, 0.6667, 0.113], ["Ga", 0.8333, 0.1667, 0.113], ["N", 0.1667, 0.6667, 0.1269], ["N", 0.3333, 1.0, 0.1269], ["N", 0.1667, 0.1667, 0.1269], ["N", 0.3333, 0.5, 0.1269], ["N", 0.5, 0.8333, 0.1269], ["N", 0.5, 0.3333, 0.1269], ["N", 0.6667, 0.6667, 0.1269], ["N", 0.8333, 1.0, 0.1269], ["N", 0.6667, 0.1667, 0.1269], ["N", 0.8333, 0.5, 0.1269], ["N", 0.0, 0.8333, 0.1269], ["N", 1.0, 0.3333, 0.1269], ["Ga", 0.1667, 0.6667, 0.1695], ["Ga", 0.3333, 1.0, 0.1695], ["Ga", 0.1667, 0.1667, 0.1695], ["Ga", 0.3333, 0.5, 0.1695], ["Ga", 0.5, 0.8333, 0.1695], ["Ga", 0.5, 0.3333, 0.1695], ["Ga", 0.6667, 0.6667, 0.1695], ["Ga", 0.8333, 1.0, 0.1695], ["Ga", 0.6667, 0.1667, 0.1695], ["Ga", 0.8333, 0.5, 0.1695], ["Ga", 0.0, 0.8333, 0.1695], ["Ga", 1.0, 0.3333, 0.1695], ["N", 0.0, 0.5, 0.1834], ["N", 0.1667, 0.8333, 0.1834], ["N", 0.0, 0.0, 0.1834], ["N", 0.1667, 0.3333, 0.1834], ["N", 0.3333, 0.6667, 0.1834], ["N", 0.3333, 0.1667, 0.1834], ["N", 0.5, 0.5, 0.1834], ["N", 0.6667, 0.8333, 0.1834], ["N", 0.5, 0.0, 0.1834], ["N", 0.6667, 0.3333, 0.1834], ["N", 0.8333, 0.6667, 0.1834], ["N", 0.8333, 0.1667, 0.1834], ["Ga", 0.0, 0.5, 0.226], ["Ga", 0.1667, 0.8333, 0.226], ["Ga", 0.0, 0.0, 0.226], ["Ga", 0.1667, 0.3333, 0.226], ["Ga", 0.3333, 0.6667, 0.226], ["Ga", 0.3333, 0.1667, 0.226], ["Ga", 0.5, 0.5, 0.226], ["Ga", 0.6667, 0.8333, 0.226], ["Ga", 0.5, 0.0, 0.226], ["Ga", 0.6667, 0.3333, 0.226], ["Ga", 0.8333, 0.6667, 0.226], ["Ga", 0.8333, 0.1667, 0.226], ["N", 0.1667, 0.6667, 0.2399], ["N", 0.3333, 1.0, 0.2399], ["N", 0.1667, 0.1667, 0.2399], ["N", 0.3333, 0.5, 0.2399], ["N", 0.5, 0.8333, 0.2399], ["N", 0.5, 0.3333, 0.2399], ["N", 0.6667, 0.6667, 0.2399], ["N", 0.8333, 1.0, 0.2399], ["N", 0.6667, 0.1667, 0.2399], ["N", 0.8333, 0.5, 0.2399], ["N", 0.0, 0.8333, 0.2399], ["N", 1.0, 0.3333, 0.2399], ["H", 0.3333, 1.0, 0.2621], ["H", 0.1667, 0.1667, 0.2621], ["H", 0.3333, 0.5, 0.2621], ["H", 0.5, 0.8333, 0.2621], ["H", 0.6667, 0.6667, 0.2621], ["H", 0.6667, 0.1667, 0.2621], ["H", 0.8333, 0.5, 0.2621], ["H", 0.0, 0.8333, 0.2621], ["H", 1.0, 0.3333, 0.2621], ["Al", 0.7381, 0.5342, 0.763], ["Al", 0.7424, 0.5702, 0.8902], ["O", 0.838, 0.0869, 0.9041], ["O", 0.2298, 0.1588, 0.8064], ["Al", 0.6037, 0.4218, 0.8265], ["Al", 0.5893, 0.3977, 0.6687], ["O", 0.4758, 0.6454, 0.6888], ["O", 0.0247, 0.0394, 0.7538], ["O", 0.9453, 0.4005, 0.7138], ["Al", 0.8275, 0.134, 0.7931], ["O", 0.199, 0.9748, 0.9158], ["Ga", 0.4626, 0.4702, 0.8754], ["O", 0.7012, 0.8409, 0.7416], ["O", 0.2196, 0.6262, 0.7421], ["O", 0.3356, 0.4735, 0.7766], ["O", 0.2019, 0.5024, 0.6871], ["Al", 0.1673, 0.9847, 0.8796], ["Al", 0.6501, 0.3282, 0.7169], ["Ga", 0.8771, 0.369, 0.7522], ["O", 0.7907, 0.1629, 0.7565], ["O", 0.9138, 0.0751, 0.7059], ["O", 0.2018, 0.1886, 0.7047], ["O", 0.0603, 0.6457, 0.9105], ["Al", 0.3687, 0.6065, 0.8032], ["Al", 0.5072, 0.2229, 0.8772], ["O", 0.6443, 0.965, 0.6933], ["Al", 0.6546, 0.7144, 0.7692], ["Al", 0.0502, 0.6726, 0.8744], ["O", 0.6586, 0.1839, 0.7052], ["O", 0.5035, 0.2203, 0.915], ["O", 0.317, 0.7329, 0.795], ["O", 0.8544, 0.6677, 0.6507], ["O", 0.9118, 0.1978, 0.9604], ["Al", 0.4512, 0.4221, 0.7632], ["Al", 0.3415, 0.1697, 0.7181], ["Ga", 0.1358, 0.3805, 0.7851], ["Ga", 0.1812, 0.4664, 0.8642], ["O", 0.3029, 0.1249, 0.9622], ["N", 0.5955, 0.5615, 0.7418], ["Ga", 0.5222, 0.8496, 0.9441], ["O", 0.5108, 0.4743, 0.9641], ["Al", 0.4977, 0.8092, 0.6736], ["Al", 0.6304, 0.15, 0.8279], ["Ga", 0.8818, 0.914, 0.7273], ["Al", 0.3271, 0.8473, 0.727], ["O", 0.1702, 0.8469, 0.8589], ["O", 0.1759, 0.8156, 0.7507], ["O", 0.4935, 0.3059, 0.7011], ["O", 0.2221, 0.4802, 0.8227], ["Al", 0.143, 0.6594, 0.7737], ["O", 0.8992, 0.6922, 0.8732], ["O", 0.8026, 0.1401, 0.6522], ["Al", 0.8833, 0.0443, 0.9417], ["Al", 0.447, 0.9101, 0.7857], ["O", 0.7748, 0.7501, 0.8329], ["O", 0.2054, 0.3867, 0.9591], ["O", 0.1471, 0.2686, 0.8612], ["Al", 0.89, 0.7144, 0.811], ["Ga", 0.1567, 0.1432, 0.6648], ["O", 0.5332, 0.2325, 0.8172], ["O", 0.6004, 0.0014, 0.8082], ["N", 0.3782, 0.5831, 0.8754], ["Al", 0.3838, 0.5012, 0.9446], ["O", 0.0656, 0.3573, 0.9022], ["N", 0.4072, 0.6704, 0.9573], ["O", 0.4923, 0.0104, 0.65], ["O", 0.5558, 0.7214, 0.7995], ["N", 0.6914, 0.9019, 0.8593], ["Al", 0.1935, 0.6618, 0.6699], ["Al", 0.6952, 0.8537, 0.8219], ["O", 0.9873, 0.4659, 0.9572], ["O", 0.6981, 0.3567, 0.753], ["O", 0.8063, 0.7106, 0.778], ["O", 0.3841, 0.2339, 0.7562], ["Al", 0.064, 0.1739, 0.7272], ["O", 0.9845, 0.9729, 0.9625], ["O", 0.4234, 0.3986, 0.8359], ["Al", 0.4519, 0.1216, 0.9467], ["N", 0.6118, 0.4177, 0.8691], ["O", 0.7092, 0.9144, 0.9583], ["O", 0.9864, 0.8421, 0.7096], ["O", 0.0422, 0.5272, 0.8545], ["O", 0.6446, 0.8562, 0.6479], ["Ga", 0.1749, 0.8734, 0.8184], ["O", 0.6046, 0.13, 0.8669], ["Al", 0.1335, 0.4772, 0.7212], ["O", 0.0163, 0.2033, 0.7977], ["O", 0.5932, 0.2809, 0.9633], ["Ga", 0.9365, 0.4607, 0.8192], ["Al", 0.9184, 0.8141, 0.6724], ["Al", 0.0459, 0.3543, 0.9406], ["Al", 0.3241, 0.9529, 0.6701], ["Al", 0.6511, 0.0438, 0.7293], ["O", 0.014, 0.5106, 0.6518], ["O", 0.4772, 0.9852, 0.9596], ["O", 0.6424, 0.2904, 0.6498], ["O", 0.0592, 0.6587, 0.6957], ["O", 0.0274, 0.9054, 0.8117], ["O", 0.5436, 0.8927, 0.9055], ["N", 0.3449, 0.8093, 0.6889], ["O", 0.2161, 0.3254, 0.6498], ["Al", 0.2662, 0.2427, 0.8404], ["Al", 0.3396, 0.5034, 0.6665], ["O", 0.8094, 0.2513, 0.8194], ["O", 0.8241, 0.971, 0.7981], ["O", 0.3404, 0.9847, 0.7993], ["O", 0.1182, 0.3347, 0.7423], ["O", 0.908, 0.5906, 0.7477], ["Al", 0.9485, 0.588, 0.939], ["Al", 0.0248, 0.1763, 0.8902], ["O", 0.3371, 0.6467, 0.6458], ["O", 0.0703, 0.1418, 0.9245], ["N", 0.0157, 0.4596, 0.7822], ["O", 0.4443, 0.4296, 0.9157], ["Al", 0.92, 0.4981, 0.6842], ["Al", 0.6515, 0.1353, 0.6677], ["Al", 0.7997, 0.9858, 0.672], ["O", 0.4956, 0.4704, 0.6518], ["O", 0.7996, 0.5173, 0.8183], ["Al", 0.1434, 0.0504, 0.941], ["O", 0.7473, 0.4666, 0.6917], ["O", 0.7597, 0.517, 0.9265], ["O", 0.297, 0.1047, 0.6518], ["O", 0.0023, 0.9868, 0.875], ["Al", 0.3808, 0.1587, 0.7922], ["O", 0.3167, 0.0103, 0.7071], ["O", 0.0531, 0.6962, 0.805], ["Al", 0.5733, 0.3958, 0.9369], ["Al", 0.8324, 0.828, 0.8681], ["Ga", 0.619, 0.6811, 0.7114], ["O", 0.6863, 0.699, 0.8922], ["Al", 0.6797, 0.0266, 0.8839], ["O", 0.5814, 0.4601, 0.7897], ["Al", 0.0237, 0.0452, 0.7932], ["Ga", 0.5404, 0.7501, 0.8804], ["N", 0.9766, 0.99, 0.654], ["O", 0.32, 0.1432, 0.8647], ["Al", 0.0316, 0.7304, 0.7274], ["N", 0.4877, 0.9439, 0.7483], ["O", 0.9821, 0.7018, 0.9695], ["O", 0.1874, 0.8134, 0.6486], ["O", 0.7703, 0.8102, 0.6897]]}, "structure_after_r2scan": {"lattice_angstrom": [[9.567, 5.524, 0.0], [-9.567, 5.524, 0.0], [0.0, 0.0, 45.975]], "sites_fractional": [["Ga", 0.9979, 0.4992, 0.6119], ["Ga", 0.1647, 0.8295, 0.6092], ["Ga", 0.9927, 0.9949, 0.612], ["Ga", 0.1698, 0.3323, 0.6103], ["Ga", 0.3308, 0.6654, 0.6062], ["Ga", 0.3275, 0.1573, 0.6112], ["Ga", 0.4997, 0.497, 0.6103], ["Ga", 0.6603, 0.8334, 0.61], ["Ga", 0.4974, 0.9992, 0.6091], ["Ga", 0.6631, 0.3266, 0.6093], ["Ga", 0.8353, 0.6677, 0.6113], ["Ga", 0.8309, 0.163, 0.6116], ["N", 0.161, 0.6614, 0.5951], ["N", 0.3316, 0.9975, 0.5954], ["N", 0.1629, 0.1619, 0.597], ["N", 0.3348, 0.4975, 0.5955], ["N", 0.4963, 0.834, 0.5948], ["N", 0.495, 0.3273, 0.597], ["N", 0.6654, 0.6662, 0.5974], ["N", 0.8304, 0.9984, 0.5963], ["N", 0.667, 0.1638, 0.5959], ["N", 0.8298, 0.4968, 0.5972], ["N", 0.9996, 0.8335, 0.5963], ["N", 0.9997, 0.3313, 0.5983], ["Ga", 0.1651, 0.6659, 0.5534], ["Ga", 0.3331, 0.9999, 0.5535], ["Ga", 0.1659, 0.1654, 0.5545], ["Ga", 0.3336, 0.499, 0.5534], ["Ga", 0.5002, 0.8342, 0.5531], ["Ga", 0.4988, 0.3321, 0.5542], ["Ga", 0.6669, 0.6669, 0.5545], ["Ga", 0.8335, 0.0002, 0.5542], ["Ga", 0.6671, 0.1661, 0.5537], ["Ga", 0.8334, 0.5001, 0.5544], ["Ga", 1.0, 0.8339, 0.5541], ["Ga", 0.9999, 0.3332, 0.5548], ["N", 0.0, 0.5, 0.5399], ["N", 0.1667, 0.8333, 0.5399], ["N", 0.0, 0.0, 0.5399], ["N", 0.1667, 0.3333, 0.5399], ["N", 0.3333, 0.6667, 0.5399], ["N", 0.3333, 0.1667, 0.5399], ["N", 0.5, 0.5, 0.5399], ["N", 0.6667, 0.8333, 0.5399], ["N", 0.5, 0.0, 0.5399], ["N", 0.6667, 0.3333, 0.5399], ["N", 0.8333, 0.6667, 0.5399], ["N", 0.8333, 0.1667, 0.5399], ["Ga", 0.0, 0.5, 0.4973], ["Ga", 0.1667, 0.8333, 0.4973], ["Ga", 0.0, 0.0, 0.4973], ["Ga", 0.1667, 0.3333, 0.4973], ["Ga", 0.3333, 0.6667, 0.4973], ["Ga", 0.3333, 0.1667, 0.4973], ["Ga", 0.5, 0.5, 0.4973], ["Ga", 0.6667, 0.8333, 0.4973], ["Ga", 0.5, 0.0, 0.4973], ["Ga", 0.6667, 0.3333, 0.4973], ["Ga", 0.8333, 0.6667, 0.4973], ["Ga", 0.8333, 0.1667, 0.4973], ["N", 0.1667, 0.6667, 0.4834], ["N", 0.3333, 1.0, 0.4834], ["N", 0.1667, 0.1667, 0.4834], ["N", 0.3333, 0.5, 0.4834], ["N", 0.5, 0.8333, 0.4834], ["N", 0.5, 0.3333, 0.4834], ["N", 0.6667, 0.6667, 0.4834], ["N", 0.8333, 1.0, 0.4834], ["N", 0.6667, 0.1667, 0.4834], ["N", 0.8333, 0.5, 0.4834], ["N", 0.0, 0.8333, 0.4834], ["N", 1.0, 0.3333, 0.4834], ["Ga", 0.1667, 0.6667, 0.4408], ["Ga", 0.3333, 1.0, 0.4408], ["Ga", 0.1667, 0.1667, 0.4408], ["Ga", 0.3333, 0.5, 0.4408], ["Ga", 0.5, 0.8333, 0.4408], ["Ga", 0.5, 0.3333, 0.4408], ["Ga", 0.6667, 0.6667, 0.4408], ["Ga", 0.8333, 1.0, 0.4408], ["Ga", 0.6667, 0.1667, 0.4408], ["Ga", 0.8333, 0.5, 0.4408], ["Ga", 0.0, 0.8333, 0.4408], ["Ga", 1.0, 0.3333, 0.4408], ["N", 0.0, 0.5, 0.4269], ["N", 0.1667, 0.8333, 0.4269], ["N", 0.0, 0.0, 0.4269], ["N", 0.1667, 0.3333, 0.4269], ["N", 0.3333, 0.6667, 0.4269], ["N", 0.3333, 0.1667, 0.4269], ["N", 0.5, 0.5, 0.4269], ["N", 0.6667, 0.8333, 0.4269], ["N", 0.5, 0.0, 0.4269], ["N", 0.6667, 0.3333, 0.4269], ["N", 0.8333, 0.6667, 0.4269], ["N", 0.8333, 0.1667, 0.4269], ["Ga", 0.0, 0.5, 0.3843], ["Ga", 0.1667, 0.8333, 0.3843], ["Ga", 0.0, 0.0, 0.3843], ["Ga", 0.1667, 0.3333, 0.3843], ["Ga", 0.3333, 0.6667, 0.3843], ["Ga", 0.3333, 0.1667, 0.3843], ["Ga", 0.5, 0.5, 0.3843], ["Ga", 0.6667, 0.8333, 0.3843], ["Ga", 0.5, 0.0, 0.3843], ["Ga", 0.6667, 0.3333, 0.3843], ["Ga", 0.8333, 0.6667, 0.3843], ["Ga", 0.8333, 0.1667, 0.3843], ["N", 0.1667, 0.6667, 0.3704], ["N", 0.3333, 1.0, 0.3704], ["N", 0.1667, 0.1667, 0.3704], ["N", 0.3333, 0.5, 0.3704], ["N", 0.5, 0.8333, 0.3704], ["N", 0.5, 0.3333, 0.3704], ["N", 0.6667, 0.6667, 0.3704], ["N", 0.8333, 1.0, 0.3704], ["N", 0.6667, 0.1667, 0.3704], ["N", 0.8333, 0.5, 0.3704], ["N", 0.0, 0.8333, 0.3704], ["N", 1.0, 0.3333, 0.3704], ["H", 0.3333, 1.0, 0.3482], ["H", 0.1667, 0.1667, 0.3482], ["H", 0.3333, 0.5, 0.3482], ["H", 0.5, 0.8333, 0.3482], ["H", 0.6667, 0.6667, 0.3482], ["H", 0.6667, 0.1667, 0.3482], ["H", 0.8333, 0.5, 0.3482], ["H", 0.0, 0.8333, 0.3482], ["H", 1.0, 0.3333, 0.3482], ["Ga", 0.9981, 0.4999, 0.9977], ["Ga", 0.1515, 0.8221, 0.0012], ["Ga", 0.9984, 0.0015, 0.0021], ["Ga", 0.1743, 0.3445, 0.9996], ["Ga", 0.3455, 0.6684, 0.996], ["Ga", 0.3288, 0.1663, 0.0022], ["Ga", 0.5074, 0.5019, 0.0029], ["Ga", 0.675, 0.8447, 0.9975], ["Ga", 0.4982, 0.999, 0.001], ["Ga", 0.6585, 0.3281, 0.0007], ["Ga", 0.8493, 0.6741, 0.9997], ["Ga", 0.8432, 0.1746, 0.9994], ["N", 0.1706, 0.6647, 0.0114], ["N", 0.3269, 0.9942, 0.0135], ["N", 0.1652, 0.1727, 0.0137], ["N", 0.3405, 0.5051, 0.0147], ["N", 0.5054, 0.8367, 0.0134], ["N", 0.4961, 0.3295, 0.0163], ["N", 0.679, 0.6765, 0.0116], ["N", 0.8356, 0.0064, 0.0146], ["N", 0.6699, 0.1661, 0.013], ["N", 0.8295, 0.496, 0.013], ["N", 0.0026, 0.8408, 0.0169], ["N", 0.0064, 0.3411, 0.014], ["Ga", 0.1678, 0.6656, 0.0553], ["Ga", 0.3323, 0.9988, 0.0565], ["Ga", 0.1663, 0.1682, 0.0565], ["Ga", 0.3336, 0.5009, 0.0565], ["Ga", 0.5006, 0.833, 0.0558], ["Ga", 0.4996, 0.3329, 0.0577], ["Ga", 0.6696, 0.6697, 0.0555], ["Ga", 0.8328, 0.0006, 0.0565], ["Ga", 0.6677, 0.1666, 0.056], ["Ga", 0.833, 0.4991, 0.0559], ["Ga", 0.0004, 0.8343, 0.0581], ["Ga", 0.0011, 0.3346, 0.0562], ["N", 0.0, 0.5, 0.0704], ["N", 0.1667, 0.8333, 0.0704], ["N", 0.0, 0.0, 0.0704], ["N", 0.1667, 0.3333, 0.0704], ["N", 0.3333, 0.6667, 0.0704], ["N", 0.3333, 0.1667, 0.0704], ["N", 0.5, 0.5, 0.0704], ["N", 0.6667, 0.8333, 0.0704], ["N", 0.5, 0.0, 0.0704], ["N", 0.6667, 0.3333, 0.0704], ["N", 0.8333, 0.6667, 0.0704], ["N", 0.8333, 0.1667, 0.0704], ["Ga", 0.0, 0.5, 0.113], ["Ga", 0.1667, 0.8333, 0.113], ["Ga", 0.0, 0.0, 0.113], ["Ga", 0.1667, 0.3333, 0.113], ["Ga", 0.3333, 0.6667, 0.113], ["Ga", 0.3333, 0.1667, 0.113], ["Ga", 0.5, 0.5, 0.113], ["Ga", 0.6667, 0.8333, 0.113], ["Ga", 0.5, 0.0, 0.113], ["Ga", 0.6667, 0.3333, 0.113], ["Ga", 0.8333, 0.6667, 0.113], ["Ga", 0.8333, 0.1667, 0.113], ["N", 0.1667, 0.6667, 0.1269], ["N", 0.3333, 1.0, 0.1269], ["N", 0.1667, 0.1667, 0.1269], ["N", 0.3333, 0.5, 0.1269], ["N", 0.5, 0.8333, 0.1269], ["N", 0.5, 0.3333, 0.1269], ["N", 0.6667, 0.6667, 0.1269], ["N", 0.8333, 1.0, 0.1269], ["N", 0.6667, 0.1667, 0.1269], ["N", 0.8333, 0.5, 0.1269], ["N", 0.0, 0.8333, 0.1269], ["N", 1.0, 0.3333, 0.1269], ["Ga", 0.1667, 0.6667, 0.1695], ["Ga", 0.3333, 1.0, 0.1695], ["Ga", 0.1667, 0.1667, 0.1695], ["Ga", 0.3333, 0.5, 0.1695], ["Ga", 0.5, 0.8333, 0.1695], ["Ga", 0.5, 0.3333, 0.1695], ["Ga", 0.6667, 0.6667, 0.1695], ["Ga", 0.8333, 1.0, 0.1695], ["Ga", 0.6667, 0.1667, 0.1695], ["Ga", 0.8333, 0.5, 0.1695], ["Ga", 0.0, 0.8333, 0.1695], ["Ga", 1.0, 0.3333, 0.1695], ["N", 0.0, 0.5, 0.1834], ["N", 0.1667, 0.8333, 0.1834], ["N", 0.0, 0.0, 0.1834], ["N", 0.1667, 0.3333, 0.1834], ["N", 0.3333, 0.6667, 0.1834], ["N", 0.3333, 0.1667, 0.1834], ["N", 0.5, 0.5, 0.1834], ["N", 0.6667, 0.8333, 0.1834], ["N", 0.5, 0.0, 0.1834], ["N", 0.6667, 0.3333, 0.1834], ["N", 0.8333, 0.6667, 0.1834], ["N", 0.8333, 0.1667, 0.1834], ["Ga", 0.0, 0.5, 0.226], ["Ga", 0.1667, 0.8333, 0.226], ["Ga", 0.0, 0.0, 0.226], ["Ga", 0.1667, 0.3333, 0.226], ["Ga", 0.3333, 0.6667, 0.226], ["Ga", 0.3333, 0.1667, 0.226], ["Ga", 0.5, 0.5, 0.226], ["Ga", 0.6667, 0.8333, 0.226], ["Ga", 0.5, 0.0, 0.226], ["Ga", 0.6667, 0.3333, 0.226], ["Ga", 0.8333, 0.6667, 0.226], ["Ga", 0.8333, 0.1667, 0.226], ["N", 0.1667, 0.6667, 0.2399], ["N", 0.3333, 1.0, 0.2399], ["N", 0.1667, 0.1667, 0.2399], ["N", 0.3333, 0.5, 0.2399], ["N", 0.5, 0.8333, 0.2399], ["N", 0.5, 0.3333, 0.2399], ["N", 0.6667, 0.6667, 0.2399], ["N", 0.8333, 1.0, 0.2399], ["N", 0.6667, 0.1667, 0.2399], ["N", 0.8333, 0.5, 0.2399], ["N", 0.0, 0.8333, 0.2399], ["N", 1.0, 0.3333, 0.2399], ["H", 0.3333, 1.0, 0.2621], ["H", 0.1667, 0.1667, 0.2621], ["H", 0.3333, 0.5, 0.2621], ["H", 0.5, 0.8333, 0.2621], ["H", 0.6667, 0.6667, 0.2621], ["H", 0.6667, 0.1667, 0.2621], ["H", 0.8333, 0.5, 0.2621], ["H", 0.0, 0.8333, 0.2621], ["H", 1.0, 0.3333, 0.2621], ["Al", 0.7359, 0.5461, 0.7643], ["Al", 0.7383, 0.5791, 0.8896], ["O", 0.8306, 0.0923, 0.9048], ["O", 0.227, 0.1701, 0.8063], ["Al", 0.599, 0.4303, 0.8265], ["Al", 0.5896, 0.4091, 0.6686], ["O", 0.4761, 0.6578, 0.6885], ["O", 0.0228, 0.0497, 0.7541], ["O", 0.9424, 0.4111, 0.7134], ["Al", 0.8368, 0.1566, 0.7924], ["O", 0.1908, 0.9797, 0.9151], ["Ga", 0.4578, 0.4788, 0.8754], ["O", 0.6985, 0.8536, 0.7415], ["O", 0.2074, 0.6237, 0.7436], ["O", 0.3345, 0.4875, 0.7764], ["O", 0.2014, 0.5145, 0.6872], ["Al", 0.1593, 0.9935, 0.8792], ["Al", 0.6499, 0.3436, 0.7171], ["Ga", 0.8771, 0.387, 0.7521], ["O", 0.7922, 0.1785, 0.7561], ["O", 0.9128, 0.0845, 0.7059], ["O", 0.2002, 0.2003, 0.7046], ["O", 0.0503, 0.6508, 0.9098], ["Al", 0.366, 0.6212, 0.8026], ["Al", 0.5013, 0.2311, 0.877], ["O", 0.6442, 0.9812, 0.6934], ["Al", 0.6527, 0.7283, 0.7693], ["Al", 0.0433, 0.6817, 0.8739], ["O", 0.657, 0.1985, 0.7054], ["O", 0.4981, 0.2262, 0.9149], ["O", 0.3118, 0.7451, 0.7946], ["O", 0.8538, 0.68, 0.6505], ["O", 0.9072, 0.1997, 0.9607], ["Al", 0.4496, 0.4358, 0.7634], ["Al", 0.3416, 0.1863, 0.7183], ["Ga", 0.1364, 0.3975, 0.7844], ["Ga", 0.177, 0.4764, 0.8637], ["O", 0.2993, 0.1276, 0.9621], ["N", 0.5942, 0.5738, 0.742], ["Ga", 0.517, 0.853, 0.944], ["O", 0.5045, 0.4765, 0.964], ["Al", 0.4977, 0.8229, 0.6742], ["Al", 0.6244, 0.155, 0.8282], ["Ga", 0.8798, 0.9234, 0.7279], ["Al", 0.3323, 0.8821, 0.7262], ["O", 0.1644, 0.8562, 0.8588], ["O", 0.1768, 0.8271, 0.7496], ["O", 0.4929, 0.3207, 0.7011], ["O", 0.2221, 0.4961, 0.8227], ["Al", 0.1396, 0.6707, 0.7738], ["O", 0.8923, 0.7007, 0.8716], ["O", 0.8024, 0.1503, 0.6522], ["Al", 0.878, 0.0475, 0.9415], ["Al", 0.441, 0.9214, 0.7858], ["O", 0.7669, 0.7666, 0.8321], ["O", 0.2005, 0.3906, 0.9591], ["O", 0.1387, 0.2766, 0.8608], ["Al", 0.8841, 0.7291, 0.8116], ["Ga", 0.156, 0.1533, 0.6649], ["O", 0.5294, 0.2406, 0.8172], ["O", 0.5859, 0.9981, 0.8106], ["N", 0.3704, 0.5892, 0.8773], ["Al", 0.3789, 0.5053, 0.9441], ["O", 0.0561, 0.3614, 0.9023], ["N", 0.4028, 0.6742, 0.9572], ["O", 0.4931, 0.0213, 0.6499], ["O", 0.5519, 0.7355, 0.7989], ["N", 0.6845, 0.9122, 0.8599], ["Al", 0.1936, 0.674, 0.6704], ["Al", 0.6854, 0.8755, 0.8214], ["O", 0.9816, 0.4687, 0.957], ["O", 0.6955, 0.3695, 0.7533], ["O", 0.8041, 0.724, 0.7779], ["O", 0.3812, 0.247, 0.7561], ["Al", 0.062, 0.1827, 0.7274], ["O", 0.9813, 0.9776, 0.9623], ["O", 0.418, 0.4081, 0.8361], ["Al", 0.4506, 0.1277, 0.9466], ["N", 0.6073, 0.4254, 0.8689], ["O", 0.7045, 0.9162, 0.9582], ["O", 0.9855, 0.8533, 0.7097], ["O", 0.0358, 0.5359, 0.8543], ["O", 0.644, 0.8684, 0.6481], ["Ga", 0.1696, 0.8851, 0.8183], ["O", 0.5996, 0.139, 0.8672], ["Al", 0.1294, 0.4841, 0.7211], ["O", 0.0207, 0.2201, 0.7973], ["O", 0.5915, 0.2867, 0.9631], ["Ga", 0.9303, 0.4718, 0.8192], ["Al", 0.9164, 0.8246, 0.6727], ["Al", 0.0398, 0.3562, 0.9405], ["Al", 0.3245, 0.9655, 0.6695], ["Al", 0.6521, 0.0614, 0.73], ["O", 0.0128, 0.5209, 0.6516], ["O", 0.4757, 0.9913, 0.9598], ["O", 0.641, 0.2998, 0.6498], ["O", 0.0569, 0.6697, 0.6953], ["O", 0.0228, 0.9193, 0.8125], ["O", 0.5352, 0.8998, 0.9058], ["N", 0.3448, 0.8236, 0.6895], ["O", 0.2161, 0.3359, 0.6499], ["Al", 0.2603, 0.2527, 0.8404], ["Al", 0.3386, 0.5155, 0.6667], ["O", 0.8023, 0.2583, 0.8189], ["O", 0.8221, 0.9903, 0.7983], ["O", 0.3335, 0.9954, 0.7988], ["O", 0.1156, 0.3432, 0.742], ["O", 0.905, 0.602, 0.7477], ["Al", 0.941, 0.5901, 0.9386], ["Al", 0.0177, 0.1827, 0.89], ["O", 0.3363, 0.6578, 0.6459], ["O", 0.0649, 0.1475, 0.9244], ["N", 0.0103, 0.4697, 0.7828], ["O", 0.4395, 0.4343, 0.9155], ["Al", 0.9188, 0.5086, 0.6839], ["Al", 0.6517, 0.1447, 0.6684], ["Al", 0.799, 0.997, 0.6724], ["O", 0.4961, 0.4808, 0.6516], ["O", 0.7945, 0.5293, 0.8173], ["Al", 0.1395, 0.0564, 0.9406], ["O", 0.7468, 0.4789, 0.6914], ["O", 0.7538, 0.5231, 0.926], ["O", 0.2953, 0.1127, 0.6515], ["O", 0.994, 0.9957, 0.875], ["Al", 0.3774, 0.1703, 0.7923], ["O", 0.319, 0.0282, 0.7066], ["O", 0.0483, 0.7102, 0.8043], ["Al", 0.5684, 0.4006, 0.9364], ["Al", 0.8221, 0.8387, 0.8675], ["Ga", 0.6178, 0.6924, 0.7117], ["O", 0.6799, 0.7062, 0.8916], ["Al", 0.6724, 0.0352, 0.8847], ["O", 0.5768, 0.4698, 0.79], ["Al", 0.0224, 0.0591, 0.7935], ["Ga", 0.5335, 0.7578, 0.8803], ["N", 0.9763, 0.0002, 0.6539], ["O", 0.3131, 0.1528, 0.8649], ["Al", 0.0299, 0.74, 0.7272], ["N", 0.488, 0.9667, 0.7488], ["O", 0.9752, 0.7025, 0.9691], ["O", 0.1901, 0.8232, 0.6482], ["O", 0.7684, 0.821, 0.6897]]}, "definitions": "The barrier for holes is the channel's valence edge less the insulator's, and that for electrons is the insulator's conduction edge less the channel's. By our own rule, the glass's valence edge passes over one filled level for every 20 anions, which in oxides usually puts it 0.2 to 0.7 eV under the highest, and with nitrogen can put it further. Its conduction edge passes over up to as many empty levels that are spread over fewer than ten atoms.", "run_times": ["r²SCAN and HSE06 on the channel's crystal (4 atoms): 11 s on 16 vCPUs (Intel Xeon).", "melt, quench and vibrations of the glass with PET-MAD, 6 runs (124 atoms): 2,200 to 2,322 s each on 4 vCPUs (AMD EPYC).", "r²SCAN relaxation of the glass in the DFT code, 6 runs (124 atoms): 117 to 654 s each on 16 vCPUs (AMD EPYC, Intel Xeon).", "levels of the glass in the DFT code, once with HSE06 and twice with dielectric-dependent PBE0, 6 runs (124 atoms): 199 to 460 s each on 16 vCPUs (AMD EPYC, Intel Xeon).", "melt and quench of the insulator on the channel with PET-MAD, 10 runs (310 atoms): 1,285 to 2,459 s each on 16 vCPUs (AMD EPYC).", "r²SCAN relaxation of the stack in the DFT code, 10 runs (400 atoms): 300 to 964 s each on 16 vCPUs (AMD EPYC, Intel Xeon)."]}